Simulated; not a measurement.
{"formula": "La2MgIr4Ge3", "space_group": "P-4m2", "property": "optical response and colour of a metal", "method": {"name": "r²SCAN", "program": "dft", "known_error": "In our tests on 21 metals, its reflectance near 633 nm missed the measured one by 4 percentage points in the median, but by 19 to 28 in copper, TiN and AuAl₂, and in an earlier test by 38 in VN."}, "notes": ["The spectrum is that of independent particles, without local fields or spin–orbit coupling. The free electrons' damping isn't calculated, but taken as 0.1 eV. The transitions between bands are smeared by 0.1 eV, and their lifetimes, which would smooth peaks and dips, are left out.", "A reflectance is a flat surface's at normal incidence, and the colour is that of its mirror reflection in daylight. They and ε are means over polarisations. The film is free-standing and has that mean ε, and the sunlight is AM1.5G. The sphere is far smaller than the wavelength, and a value for a range is a mean over photon energy. The dip is the lowest clear local minimum from 390 to 750 nm, and its place is only rough.", "r²SCAN misplaces the f levels of La, so the transitions from or to them are unreliable.", "The lowest plasmon is taken as the first energy at which ε₁ rises through zero with an ε₂ under 2, or under 5 if that zero is sharp. The strongest peak of energy loss can lie far higher. Over 8 eV ε₁ often grazes zero, so the plasmon can be many eV wide, and another zero could have counted. Its energy hasn't been tested against measurement."], "values": {"unscreened_plasma_energy_of_free_electrons_eV": 3.7, "least_unscreened_plasma_energy_over_polarisations_eV": 3.31, "polarisation_of_plasmon_and_onset": "across c", "lowest_plasmon_eV": 15.78, "interband_onset_eV": null, "reflectance_percent": {"450 nm": 48, "550 nm": 50, "633 nm": 46, "650 nm": 47}, "permittivity_at_633_nm": {"ε1": 6.4, "ε2": 17}, "dip_in_reflectance": {"wavelength_nm": 620, "reflectance_percent": 45}, "interband_ε2": {"0.5 eV": 30, "0.75 eV": 31, "1 eV": 25, "1.25 eV": 21, "1.5 eV": 18, "2 eV": 16, "3 eV": 15, "5 eV": 8.8}, "colour_CIELAB": {"L*": 75, "a*": -4, "b*": 0, "C*": 4}, "sunlight_absorbed_by_an_opaque_piece_percent": 48, "daylight_through_a_10_nm_film_percent": 24, "width_of_hyperbolic_range_eV": 0.0, "absorption_of_a_small_sphere_in_water_um2_per_um3": {"400 to 700 nm": 14, "700 to 1350 nm": 5.8}, "mean_interband_ε2_from_800_to_2500_nm": 25}, "structure": {"cell": {"a": 4.211, "c": 10.675}, "sites": [["La", "2g", 0, 0.5, 0.2516], ["Mg", "1a", 0, 0, 0], ["Ir", "1c", 0.5, 0.5, 0.5], ["Ir", "1d", 0, 0, 0.5], ["Ir", "2g", 0, 0.5, 0.857], ["Ge", "1b", 0.5, 0.5, 0], ["Ge", "2g", 0, 0.5, 0.6245]], "relaxed_in": "r²SCAN", "starting_structure": "a calculated one from the Alexandria database"}, "ground_state": {"method": "r²SCAN", "program": "dft", "energy_above_hull_meV_per_atom": 0, "magnetic_order": "none"}, "notes_on_the_results": {"notes": ["The free electrons' plasma energy is 3.70 eV (3.9 across c and 3.3 along c). The plasmon is given for light polarised across c, where the crystal conducts best. That polarisation's ε₁ first rises through zero at 0.93 eV, but with an ε₂ of 15 that is too damped to count as a plasmon. The lowest zero that is sharp, or has little loss, is the plasmon at 15.78 eV.", "For light polarised across c, the ε₂ of the transitions between bands is already over 1 at 0.3 eV, the lowest energy that is looked at, so no onset is given. A clear window, in which it stays under 1 just above the plasmon, is looked for only where the plasmon lies under 5 eV.", "At 633 nm, depending on the polarisation, it reflects 48% across c and 41% along c, a contrast of 7 points.", "The absorption of a small sphere of it in water has no strong, clear peak between 0.5 and 5 eV, but rises to 52 μm² per μm³ by 5 eV. The sphere's plasmon needs ε₁ near −3.5 and a small ε₂.", "From 4.98 eV to 6.23 eV, ε₁ is negative for one polarisation and positive for another, and that is the widest of several such stretches. But to count as hyperbolic it has to be larger in size than ε₂ in both, and no such range is 0.05 eV wide. Within that stretch it comes nearest at 5.52 eV, where ε is 0.96 + 7.2i across c and −1.2 + 8.2i along c."]}, "run_times": {"this_property": ["r²SCAN single point with independent-particle optics (10 atoms, 300 k-points, 75-point k-mesh for the optics, 174 bands, k·p interpolation between the k-points): 93 s on 4 vCPUs (AMD EPYC)."]}}